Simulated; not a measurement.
{"series": "recombinative desorption, as the face changes (reaction: Cl* + H* → HCl(g); crystal: Si; cover of the other sites: none; at neighbouring atoms of two dimers in one row (Si–Cl and Si–H))", "what_changes": "the face", "about": "These values are gathered from the members' own records, and the series may have further members that aren't given here. A pair of members is compared in the methods that have both. The methods disagree on it if two put it in opposite orders, each by more than any stated margin, and it's otherwise too close to tell if one is within that margin. Signs are counted likewise. A percentage is null where the mean size is within the margin. Agreement between methods doesn't show that they're right.", "quantities": [{"quantity": "the largest rise on the whole way from the reactants to the products, any desorption included, in eV", "methods_and_checks": ["Plane-wave PAW DFT on slabs in the DFT code, with no zero-point terms. A learned potential proposed the structures, r²SCAN+rVV10 converged them, and any other method is a single point on those. This sort of step missed our check against measurements. Against 6 measured barriers to the desorption of H₂ from Si, Ge and diamond, and of HCl and HBr from Ge, with zero-point terms added and the lowest of our mechanisms for each, r²SCAN+rVV10 was off by 0.33 eV on average (15% of their mean size), and too high in 4. On the same structures the error was 0.34 eV (15%) in HSE06-D3(BJ), 0.43 eV (19%) in rev-vdW-DF2, 0.49 eV (21%) in RPBE. Of 8 differences over 0.3 eV between those cases, r²SCAN+rVV10 had the right sign in 8, and was off by 0.63 eV (39%) on average. Most of the references rest on desorption peaks with an assumed prefactor, and are uncertain by about 15%. The largest misses, on diamond, are each for one mechanism. RPBE has no dispersion term, so can put a state that dispersion binds, as it does a large adsorbed molecule, far too high. The methods' agreement is therefore also counted without it."], "members": [{"member": "(001)-2×1", "note": "No saddle was found.", "r²SCAN+rVV10": 2.8, "HSE06-D3(BJ)": 2.67, "rev-vdW-DF2": 2.35, "RPBE": 2.03}, {"member": "(001)-2×1 in a cell of four dimers", "note": "No saddle was found.", "r²SCAN+rVV10": 2.8, "HSE06-D3(BJ)": 2.67, "rev-vdW-DF2": 2.35, "RPBE": 2.04}], "agreement": {"margin": 0.03, "all methods but RPBE": {"on_each_member's_sign": {"agree": 2, "disagree": 0}, "on_each_pair's_order": {"agree": 0, "disagree": 0, "too_close_to_tell": 1}}, "all methods": {"on_each_member's_sign": {"agree": 2, "disagree": 0}, "on_each_pair's_order": {"agree": 0, "disagree": 0, "too_close_to_tell": 1}}, "HSE06-D3(BJ) against r²SCAN+rVV10": {"on_each_member's_sign": {"agree": 2, "disagree": 0}, "on_each_pair's_order": {"agree": 0, "disagree": 0, "too_close_to_tell": 1}, "mean_difference": -0.13, "mean_absolute_difference_as_percent_of_the_mean_size": 4.6, "mean_absolute_difference_in_changes_between_members_as_percent_of_their_mean_size": null}, "rev-vdW-DF2 against r²SCAN+rVV10": {"on_each_member's_sign": {"agree": 2, "disagree": 0}, "on_each_pair's_order": {"agree": 0, "disagree": 0, "too_close_to_tell": 1}, "mean_difference": -0.45, "mean_absolute_difference_as_percent_of_the_mean_size": 16.1, "mean_absolute_difference_in_changes_between_members_as_percent_of_their_mean_size": null}, "RPBE against r²SCAN+rVV10": {"on_each_member's_sign": {"agree": 2, "disagree": 0}, "on_each_pair's_order": {"agree": 0, "disagree": 0, "too_close_to_tell": 1}, "mean_difference": -0.765, "mean_absolute_difference_as_percent_of_the_mean_size": 27.3, "mean_absolute_difference_in_changes_between_members_as_percent_of_their_mean_size": null}}}, {"quantity": "the reaction energy, in eV", "methods_and_checks": ["Plane-wave PAW DFT on slabs in the DFT code, with no zero-point terms. A learned potential proposed the structures, r²SCAN+rVV10 converged them, and any other method is a single point on those. This sort of step missed our check against measurements. Against 6 measured barriers to the desorption of H₂ from Si, Ge and diamond, and of HCl and HBr from Ge, with zero-point terms added and the lowest of our mechanisms for each, r²SCAN+rVV10 was off by 0.33 eV on average (15% of their mean size), and too high in 4. On the same structures the error was 0.34 eV (15%) in HSE06-D3(BJ), 0.43 eV (19%) in rev-vdW-DF2, 0.49 eV (21%) in RPBE. Of 8 differences over 0.3 eV between those cases, r²SCAN+rVV10 had the right sign in 8, and was off by 0.63 eV (39%) on average. Most of the references rest on desorption peaks with an assumed prefactor, and are uncertain by about 15%. The largest misses, on diamond, are each for one mechanism. RPBE has no dispersion term, so can put a state that dispersion binds, as it does a large adsorbed molecule, far too high. The methods' agreement is therefore also counted without it."], "members": [{"member": "(001)-2×1", "r²SCAN+rVV10": 2.8, "HSE06-D3(BJ)": 2.67, "rev-vdW-DF2": 2.35, "RPBE": 2.03}, {"member": "(001)-2×1 in a cell of four dimers", "r²SCAN+rVV10": 2.8, "HSE06-D3(BJ)": 2.67, "rev-vdW-DF2": 2.35, "RPBE": 2.04}], "agreement": {"margin": 0.03, "all methods but RPBE": {"on_each_member's_sign": {"agree": 2, "disagree": 0}, "on_each_pair's_order": {"agree": 0, "disagree": 0, "too_close_to_tell": 1}}, "all methods": {"on_each_member's_sign": {"agree": 2, "disagree": 0}, "on_each_pair's_order": {"agree": 0, "disagree": 0, "too_close_to_tell": 1}}, "HSE06-D3(BJ) against r²SCAN+rVV10": {"on_each_member's_sign": {"agree": 2, "disagree": 0}, "on_each_pair's_order": {"agree": 0, "disagree": 0, "too_close_to_tell": 1}, "mean_difference": -0.13, "mean_absolute_difference_as_percent_of_the_mean_size": 4.6, "mean_absolute_difference_in_changes_between_members_as_percent_of_their_mean_size": null}, "rev-vdW-DF2 against r²SCAN+rVV10": {"on_each_member's_sign": {"agree": 2, "disagree": 0}, "on_each_pair's_order": {"agree": 0, "disagree": 0, "too_close_to_tell": 1}, "mean_difference": -0.45, "mean_absolute_difference_as_percent_of_the_mean_size": 16.1, "mean_absolute_difference_in_changes_between_members_as_percent_of_their_mean_size": null}, "RPBE against r²SCAN+rVV10": {"on_each_member's_sign": {"agree": 2, "disagree": 0}, "on_each_pair's_order": {"agree": 0, "disagree": 0, "too_close_to_tell": 1}, "mean_difference": -0.765, "mean_absolute_difference_as_percent_of_the_mean_size": 27.3, "mean_absolute_difference_in_changes_between_members_as_percent_of_their_mean_size": null}}}]}